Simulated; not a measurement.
{"material": "amorphous SiO₂/largely crystalline HfO₂ with an oxide layer of 50% Nb and 50% Tl", "family": "dipole layers between amorphous silica and largely crystalline hafnia", "design": {"dopant": "Nb", "codopant": "Tl", "share": 50}, "added_cations_1e14_per_cm2": {"Nb": 3.63, "Tl": 3.63}, "method": "Learned potentials made this structure. NEP89 quenched the two films, and PET-MAD relaxed them, and then, with every mass set to 25 u, melted the middle of the stack at 5000 K, held it at 3200 K for 4.5 ps, cooled it to 1400 K in 9 ps and then to 100 K, and relaxed it. r²SCAN at 500 eV (PAW, Γ point, dipole correction) then relaxed it for up to 12 steps, towards 0.12 eV/Å. Atoms tagged 0 stayed where the potentials put them, and those tagged 2 moved as one body. The undoped stacks' and crystalline oxides' values were calculated beforehand in the DFT code, with the same PAW files. A threshold shift is the vacuum step of a blank, which is the same stack with a layer of HfO₂, less this stack's.", "check_against_measurements": "This method missed its check: for six elements, differences between mean shifts were 0.32 V off, where 0.25 was allowed and predicting no change gives 0.44. That supports a large change's direction, and not its size. The other quantities are unchecked. No measured shift was compared for Nb. No measured shift was compared for Tl.", "limits": "There is no silicon channel, gate metal or fixed charge, and the layer was put at the interface by hand. The potentials have no explicit long-range electrostatics. PET-MAD's energies favour large dipoles more than r²SCAN's do, so it probably exaggerates differences between layers. The slab's free faces can set its gap. The melt's height is fixed by an assumed volume for each oxide, which the added thickness mostly repeats.", "note": "This is one small glass. Its step scatters from glass to glass by 0.6 to 1.2 V, depending on the layer, so only the mean of many is a prediction. A state's shares are as the DFT code divides it among the atoms, and another division would give other shares.", "zero_of_the_shifts": "The blank only adds HfO₂ to HfO₂, which should shift nothing, yet its vacuum step lies 0.26 ± 0.05 V from that of the stack with no layer, for an unknown cause. So the zero of these shifts is unsure by about that much, and those from the blank were mostly more negative than the measured ones.", "threshold_shift_of_all_cells_V": {"mean": -0.577, "standard_error": 0.077, "cells": 125, "mean_from_the_stack_with_no_layer": -0.313}, "r2SCAN": {"vacuum_step_hafnia_less_silica_eV": 0.342, "slab_gap_eV": 1.769, "highest_filled_state_shares": {"Si": 0.0, "O": 0.65, "Hf": 0.04, "Nb": 0.05, "Tl": 0.26}, "lowest_empty_state_shares": {"Si": 0.01, "O": 0.3, "Hf": 0.01, "Nb": 0.67, "Tl": 0.02}, "threshold_shift_V": -1.761, "largest_force_left_eV_per_angstrom": 0.087, "dopants": {"Nb": {"effective_coordination_number": 4.53, "oxygen_bond_angstrom": 1.906, "share_of_its_oxygens_on_Si": 0.33, "share_of_its_oxygens_on_Hf": 0.47}, "Tl": {"effective_coordination_number": 3.66, "oxygen_bond_angstrom": 2.609, "share_of_its_oxygens_on_Si": 0.21, "share_of_its_oxygens_on_Hf": 0.79}}, "Si_O_Si_bridges": 44, "oxygens_on_one_Si": 8, "O_O_bonds": 0}, "structure_from_the_learned_potentials": {"cell_angstrom": [10.5, 10.5, 30.0], "elements": "Si O O Si Si Si Si O O Si Si O Si O O O O O O Si O O Si O O O O Si O Si O Si O O O O O O Si O O O Si O Si O Si Si O Si O Si Si O O Si O O O O O O O Si O Si O O O O O O O O O Hf Hf Hf O O O Hf O Hf O Hf O Hf Hf Hf O O O Hf O O Hf Hf O O Hf Hf O O O Hf O O Hf O O Hf O O O O O Hf Hf O O Hf O O Hf O O Hf Hf O O O O O O O O O O O Hf O O O O O Nb Tl O O Tl Nb Tl O O O O O O O Tl Nb O Nb", "tags": "00011000001101010111011001100101111101110100111110001101111001001010101012121222221222212211211211212121112211121121212211221222211121121121112211111111111111111111", "positions_angstrom": [[0.76, 0.581, 6.19], [4.452, 4.374, 8.356], [8.65, 3.185, 7.079], [3.471, 3.671, 12.439], [9.011, 5.73, 10.107], [4.683, 7.5, 6.889], [5.706, 1.906, 6.282], [0.191, 9.733, 6.896], [2.17, 0.05, 5.537], [8.631, 1.666, 6.49], [5.378, 7.088, 12.026], [6.172, 8.5, 11.8], [9.533, 9.768, 8.039], [1.606, 6.67, 14.788], [4.379, 6.017, 6.276], [8.736, 5.279, 11.641], [1.183, 1.844, 7.115], [1.525, 0.509, 11.157], [10.152, 6.881, 10.084], [7.968, 1.54, 12.265], [5.341, 3.475, 6.018], [5.635, 10.126, 9.698], [7.469, 4.557, 12.327], [3.704, 10.429, 7.792], [3.813, 7.754, 8.245], [4.136, 10.269, 11.854], [2.521, 5.789, 9.421], [9.352, 4.511, 7.683], [2.787, 3.875, 6.379], [1.213, 5.65, 13.585], [4.206, 8.718, 5.899], [0.343, 3.825, 15.709], [10.208, 10.062, 9.472], [6.192, 8.396, 16.953], [9.294, 3.596, 16.187], [8.161, 1.666, 13.874], [7.197, 1.58, 5.739], [10.258, 0.03, 18.822], [3.229, 4.338, 9.43], [6.25, 5.686, 12.158], [8.646, 0.603, 7.732], [3.808, 4.043, 10.904], [1.56, 3.396, 7.326], [2.054, 3.38, 8.872], [3.21, 7.219, 9.666], [2.4, 4.701, 13.034], [0.63, 7.622, 11.141], [3.084, 0.924, 11.321], [2.012, 8.072, 10.374], [7.62, 7.162, 8.038], [9.89, 1.242, 5.497], [4.726, 0.668, 8.822], [5.68, 9.98, 11.332], [3.041, 2.112, 12.43], [8.622, 8.436, 8.035], [0.005, 10.438, 11.003], [7.615, 6.521, 9.584], [3.773, 1.414, 9.925], [4.736, 3.818, 13.443], [9.582, 4.357, 9.279], [0.354, 4.46, 7.047], [10.495, 8.993, 11.771], [4.675, 0.869, 5.562], [4.265, 4.461, 6.731], [6.751, 0.538, 11.904], [3.661, 10.243, 6.167], [4.386, 7.002, 10.762], [8.454, 5.859, 7.454], [0.783, 6.578, 12.354], [5.608, 1.663, 7.899], [7.49, 3.032, 11.723], [6.298, 7.531, 7.151], [2.198, 3.236, 18.79], [6.584, 1.535, 24.501], [7.666, 1.39, 20.345], [5.146, 1.534, 22.975], [6.154, 1.68, 19.092], [10.402, 5.029, 22.971], [6.258, 10.283, 22.688], [9.029, 5.028, 24.439], [3.732, 6.789, 22.496], [10.396, 1.534, 22.972], [0.15, 4.625, 14.259], [5.144, 8.535, 22.981], [3.73, 10.287, 22.493], [7.732, 10.282, 24.073], [8.991, 3.274, 22.488], [3.47, 6.867, 20.337], [7.734, 6.782, 24.074], [7.735, 3.279, 24.071], [2.459, 0.369, 18.527], [2.355, 5.115, 20.545], [3.773, 8.539, 24.453], [0.894, 4.929, 19.107], [10.128, 1.532, 20.887], [8.984, 6.784, 22.489], [3.544, 10.316, 20.24], [8.958, 10.161, 20.323], [1.332, 8.534, 24.5], [10.166, 4.981, 20.83], [2.482, 6.784, 24.078], [8.772, 3.262, 20.367], [6.267, 3.282, 22.68], [2.386, 1.536, 20.771], [7.622, 8.528, 20.544], [3.515, 3.315, 20.383], [1.018, 3.282, 22.68], [6.59, 5.03, 24.501], [0.985, 1.59, 19.309], [3.928, 5.349, 15.819], [8.797, 9.768, 15.757], [2.483, 3.282, 24.074], [4.898, 4.992, 20.862], [2.481, 8.57, 20.045], [1.011, 6.784, 22.687], [4.89, 8.536, 20.821], [1.009, 10.285, 22.687], [8.897, 6.793, 20.354], [2.479, 10.285, 24.077], [9.025, 8.534, 24.444], [7.646, 5.039, 20.727], [6.179, 8.417, 19.173], [3.774, 1.534, 24.45], [3.74, 3.28, 22.492], [6.233, 5.044, 19.32], [6.259, 6.785, 22.69], [1.338, 5.031, 24.5], [10.396, 8.534, 22.973], [5.15, 5.031, 22.977], [10.157, 6.51, 18.785], [5.895, 9.807, 14.919], [10.096, 8.504, 20.85], [8.981, 10.284, 22.486], [4.941, 6.742, 18.943], [4.93, 1.606, 20.76], [6.585, 8.533, 24.503], [10.189, 3.241, 18.917], [4.913, 3.338, 18.859], [1.332, 1.537, 24.502], [7.695, 9.89, 18.416], [7.726, 2.797, 15.453], [7.393, 3.397, 18.812], [3.778, 5.033, 24.445], [9.024, 1.529, 24.446], [4.65, 7.22, 13.492], [3.564, 8.061, 16.11], [5.531, 4.995, 14.747], [8.937, 6.676, 16.635], [6.918, 1.437, 16.764], [2.43, 6.323, 18.317], [0.533, 0.203, 14.703], [2.53, 6.393, 16.463], [3.385, 1.964, 16.673], [5.17, 10.317, 18.882], [7.442, 6.682, 18.783], [1.11, 2.433, 15.642], [6.426, 6.61, 15.157], [9.378, 0.956, 11.627], [1.068, 4.918, 16.73], [6.126, 3.905, 16.061], [1.101, 8.874, 17.93], [7.272, 10.045, 16.581], [7.41, 4.347, 13.95], [5.218, 8.148, 15.244]]}, "structure_after_r2SCAN": {"cell_angstrom": [10.5, 10.5, 30.0], "elements": "Si O O Si Si Si Si O O Si Si O Si O O O O O O Si O O Si O O O O Si O Si O Si O O O O O O Si O O O Si O Si O Si Si O Si O Si Si O O Si O O O O O O O Si O Si O O O O O O O O O Hf Hf Hf O O O Hf O Hf O Hf O Hf Hf Hf O O O Hf O O Hf Hf O O Hf Hf O O O Hf O O Hf O O Hf O O O O O Hf Hf O O Hf O O Hf O O Hf Hf O O O O O O O O O O O Hf O O O O O Nb Tl O O Tl Nb Tl O O O O O O O Tl Nb O Nb", "tags": "00011000001101010111011001100101111101110100111110001101111001001010101012121222221222212211211211212121112211121121212211221222211121121121112211111111111111111111", "positions_angstrom": [[0.76, 0.581, 6.19], [4.452, 4.374, 8.356], [8.65, 3.185, 7.079], [3.616, 3.629, 12.409], [9.05, 5.748, 10.093], [4.683, 7.5, 6.889], [5.706, 1.906, 6.282], [0.191, 9.733, 6.896], [2.17, 0.05, 5.537], [8.631, 1.666, 6.49], [5.493, 7.062, 11.926], [6.286, 8.471, 11.66], [9.533, 9.768, 8.039], [1.695, 6.682, 14.663], [4.379, 6.017, 6.276], [8.821, 5.295, 11.624], [1.183, 1.844, 7.115], [1.585, 0.454, 11.154], [10.196, 6.891, 10.016], [8.039, 1.523, 12.211], [5.341, 3.475, 6.018], [5.661, 10.118, 9.644], [7.56, 4.523, 12.265], [3.704, 10.429, 7.792], [3.813, 7.754, 8.245], [4.217, 10.243, 11.825], [2.531, 5.773, 9.438], [9.352, 4.511, 7.683], [2.787, 3.875, 6.379], [1.363, 5.621, 13.487], [4.206, 8.718, 5.899], [0.556, 3.73, 15.552], [10.23, 10.046, 9.459], [6.478, 8.283, 16.733], [9.509, 3.555, 16.048], [8.219, 1.636, 13.812], [7.197, 1.58, 5.739], [10.579, -0.094, 18.555], [3.241, 4.324, 9.435], [6.339, 5.646, 12.063], [8.646, 0.603, 7.732], [3.891, 3.987, 10.856], [1.56, 3.396, 7.326], [2.054, 3.38, 8.872], [3.245, 7.195, 9.664], [2.621, 4.74, 12.982], [0.685, 7.599, 11.091], [3.137, 0.889, 11.329], [2.066, 8.082, 10.344], [7.62, 7.162, 8.038], [9.89, 1.242, 5.497], [4.726, 0.668, 8.822], [5.755, 9.96, 11.278], [3.094, 2.094, 12.414], [8.622, 8.436, 8.035], [0.06, 10.403, 10.995], [7.641, 6.531, 9.581], [3.785, 1.403, 9.921], [4.931, 3.721, 13.342], [9.582, 4.357, 9.279], [0.354, 4.46, 7.047], [10.541, 8.95, 11.744], [4.675, 0.869, 5.562], [4.265, 4.461, 6.731], [6.823, 0.529, 11.821], [3.661, 10.243, 6.167], [4.466, 6.957, 10.692], [8.454, 5.859, 7.454], [0.885, 6.498, 12.235], [5.608, 1.663, 7.899], [7.596, 3.012, 11.633], [6.298, 7.531, 7.151], [2.536, 3.1, 18.534], [6.932, 1.383, 24.247], [8.009, 1.249, 20.101], [5.494, 1.382, 22.721], [6.493, 1.53, 18.86], [10.749, 4.878, 22.717], [6.606, 10.131, 22.434], [9.376, 4.876, 24.185], [4.08, 6.638, 22.242], [10.744, 1.382, 22.718], [0.344, 4.524, 14.102], [5.491, 8.383, 22.727], [4.078, 10.135, 22.239], [8.079, 10.13, 23.819], [9.338, 3.122, 22.234], [3.81, 6.717, 20.111], [8.082, 6.63, 23.82], [8.082, 3.127, 23.817], [2.786, 0.212, 18.271], [2.699, 4.954, 20.316], [4.12, 8.387, 24.199], [1.217, 4.783, 18.895], [10.474, 1.38, 20.628], [9.332, 6.632, 22.235], [3.887, 10.17, 19.991], [9.29, 10.016, 20.083], [1.68, 8.382, 24.246], [10.503, 4.836, 20.581], [2.829, 6.632, 23.824], [9.108, 3.11, 20.117], [6.615, 3.13, 22.426], [2.724, 1.39, 20.514], [7.955, 8.387, 20.301], [3.859, 3.171, 20.144], [1.365, 3.13, 22.426], [6.937, 4.878, 24.247], [1.326, 1.455, 19.062], [4.067, 5.345, 15.6], [9.047, 9.698, 15.504], [2.831, 3.13, 23.82], [5.244, 4.843, 20.603], [2.817, 8.426, 19.811], [1.358, 6.632, 22.433], [5.227, 8.39, 20.567], [1.356, 10.133, 22.433], [9.225, 6.654, 20.103], [2.827, 10.133, 23.823], [9.372, 8.382, 24.19], [7.986, 4.889, 20.456], [6.507, 8.268, 18.938], [4.122, 1.382, 24.196], [4.087, 3.128, 22.238], [6.568, 4.894, 19.061], [6.607, 6.633, 22.436], [1.685, 4.879, 24.246], [10.743, 8.383, 22.719], [5.498, 4.879, 22.722], [10.476, 6.358, 18.529], [6.096, 9.741, 14.741], [10.439, 8.363, 20.569], [9.328, 10.133, 22.232], [5.266, 6.591, 18.694], [5.268, 1.451, 20.516], [6.932, 8.381, 24.249], [10.523, 3.095, 18.671], [5.245, 3.174, 18.618], [1.679, 1.385, 24.248], [8.028, 9.751, 18.175], [7.895, 2.776, 15.4], [7.735, 3.244, 18.547], [4.126, 4.881, 24.191], [9.372, 1.377, 24.192], [4.758, 7.252, 13.363], [3.758, 8.026, 15.977], [5.684, 4.919, 14.68], [9.188, 6.614, 16.379], [7.131, 1.32, 16.614], [2.725, 6.213, 18.147], [0.882, 0.046, 14.699], [2.666, 6.388, 16.322], [3.683, 1.902, 16.495], [5.503, 10.171, 18.629], [7.769, 6.549, 18.529], [1.312, 2.338, 15.507], [6.587, 6.533, 14.946], [9.45, 0.935, 11.591], [1.319, 4.827, 16.539], [6.306, 3.879, 16.035], [1.371, 8.724, 17.778], [7.539, 9.939, 16.362], [7.564, 4.287, 13.873], [5.396, 8.102, 15.096]]}, "run_times": ["melt and quench of 2 cells with the learned potential PET-MAD, 64 runs (164 atoms): 2,164 to 11,485 s each on 4 vCPUs (AMD EPYC, Intel Xeon).", "r²SCAN relaxation, 126 runs (164 atoms): 118 to 1,470 s each on 16 vCPUs (AMD EPYC, Intel Xeon).", "HSE06 single point, 4 runs (164 atoms): 446 to 1,003 s each on 16 vCPUs (AMD EPYC, Intel Xeon)."]}